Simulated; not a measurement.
{"formula": "C14H14AgClN4O6", "space_group": "C2/c", "property": "electric field gradients and quadrupole couplings", "method": {"name": "r²SCAN+rVV10", "program": "dft", "known_error": "In our tests on 74 crystals, 83 quadrupole couplings of various elements lay typically 10% from the measured ones, and within 25% four times in five, though small ones can be far off."}, "notes": ["The gradients are for atoms at rest. Vzz is the tensor's principal value of largest size. A coupling is the size of eQVzz/h, for the isotope's tabulated quadrupole moment Q (Stone, IAEA, INDC(NDS)-0833, 2021). A site's number counts its element's sites in the structure's order.", "Our tests had no ²H, and no ¹⁴N in a molecule. Where water or a CH₃, NH₃ or NH₄ group turns, a measured coupling is an average, and can be far smaller.", "The remaining notes are on the crystal's structure and ground state.", "r²SCAN+rVV10 puts Cu's and Ag's filled d levels too high, so such a compound's gap is typically 0.6 to 1.1 eV too narrow, and can close."], "caution": "Some of these results are doubtful; see the notes after them.", "values": {"sites": {"Ag": {"Vzz_1e21_V_per_m2": -20.5, "asymmetry": 0.35}, "C1": {"Vzz_1e21_V_per_m2": 3.5, "asymmetry": 0.83}, "C2": {"Vzz_1e21_V_per_m2": 3.36, "asymmetry": 0.76}, "C3": {"Vzz_1e21_V_per_m2": 3.25, "asymmetry": 0.08}, "C4": {"Vzz_1e21_V_per_m2": 2.28, "asymmetry": 0.5}, "C5": {"Vzz_1e21_V_per_m2": 3.76, "asymmetry": 0.09}, "C6": {"Vzz_1e21_V_per_m2": 3.29, "asymmetry": 0.37}, "C7": {"Vzz_1e21_V_per_m2": 3.05, "asymmetry": 0.56}, "O1": {"Vzz_1e21_V_per_m2": 19.5, "asymmetry": 0.03, "isotope": "17O", "quadrupole_coupling_size_MHz": 12.1, "highest_NQR_line_MHz": 3.63}, "O2": {"Vzz_1e21_V_per_m2": 19.5, "asymmetry": 0.03, "isotope": "17O", "quadrupole_coupling_size_MHz": 12.1, "highest_NQR_line_MHz": 3.62}, "O3": {"Vzz_1e21_V_per_m2": -14.1, "asymmetry": 0.42, "isotope": "17O", "quadrupole_coupling_size_MHz": 8.72, "highest_NQR_line_MHz": 2.53}, "N1": {"Vzz_1e21_V_per_m2": -6.53, "asymmetry": 0.21, "isotope": "14N", "quadrupole_coupling_size_MHz": 3.23, "highest_NQR_line_MHz": 2.59}, "N2": {"Vzz_1e21_V_per_m2": -7.1, "asymmetry": 0.36, "isotope": "14N", "quadrupole_coupling_size_MHz": 3.51, "highest_NQR_line_MHz": 2.95}, "H1": {"Vzz_1e21_V_per_m2": 2.71, "asymmetry": 0.06, "isotope": "2H", "quadrupole_coupling_size_MHz": 0.187, "highest_NQR_line_MHz": 0.143}, "H2": {"Vzz_1e21_V_per_m2": 2.75, "asymmetry": 0.07, "isotope": "2H", "quadrupole_coupling_size_MHz": 0.19, "highest_NQR_line_MHz": 0.145}, "H3": {"Vzz_1e21_V_per_m2": 2.84, "asymmetry": 0.06, "isotope": "2H", "quadrupole_coupling_size_MHz": 0.196, "highest_NQR_line_MHz": 0.15}, "H4": {"Vzz_1e21_V_per_m2": 2.87, "asymmetry": 0.06, "isotope": "2H", "quadrupole_coupling_size_MHz": 0.198, "highest_NQR_line_MHz": 0.152}, "H5": {"Vzz_1e21_V_per_m2": 2.68, "asymmetry": 0.06, "isotope": "2H", "quadrupole_coupling_size_MHz": 0.185, "highest_NQR_line_MHz": 0.142}, "H6": {"Vzz_1e21_V_per_m2": 3.16, "asymmetry": 0.19, "isotope": "2H", "quadrupole_coupling_size_MHz": 0.219, "highest_NQR_line_MHz": 0.174}, "H7": {"Vzz_1e21_V_per_m2": 2.65, "asymmetry": 0.03, "isotope": "2H", "quadrupole_coupling_size_MHz": 0.183, "highest_NQR_line_MHz": 0.139}, "Cl": {"Vzz_1e21_V_per_m2": -0.2, "asymmetry": 0.32, "Vzz_axis": "at 45° to its shortest bond (to O)", "isotope": "35Cl", "quadrupole_coupling_size_MHz": 0.396, "highest_NQR_line_MHz": 0.201}}}, "structure": {"cell": {"a": 23.24, "b": 5.054, "c": 13.561, "beta": 108.56}, "sites": [["Ag", "4a", 0, 0, 0], ["C", "8f", 0.0779, 0.4927, 0.4951], ["C", "8f", 0.1074, 0.2929, 0.6563], ["C", "8f", 0.1212, 0.31, 0.0299], ["C", "8f", 0.1514, 0.4848, 0.6975], ["C", "8f", 0.158, 0.3115, 0.1329], ["C", "8f", 0.1913, 0.4513, 0.807], ["C", "8f", 0.2395, 0.1661, 0.5379], ["O", "8f", 0.0335, 0.2573, 0.1997], ["O", "8f", 0.0423, 0.0727, 0.8272], ["O", "8f", 0.2015, 0.2267, 0.8453], ["N", "8f", 0.0709, 0.2976, 0.5576], ["N", "8f", 0.2164, 0.3285, 0.3585], ["H", "8f", 0.0481, 0.4889, 0.4153], ["H", "8f", 0.101, 0.1333, 0.705], ["H", "8f", 0.1255, 0.1607, 0.9755], ["H", "8f", 0.1921, 0.1601, 0.1617], ["H", "8f", 0.196, 0.2426, 0.5407], ["H", "8f", 0.2031, 0.1464, 0.3275], ["H", "8f", 0.2334, 0.0386, 0.0117], ["Cl", "4e", 0, 0.0922, 0.25]], "relaxed_in": "r²SCAN+rVV10", "starting_structure": "a measured one from the Crystallography Open Database"}, "ground_state": {"method": "r²SCAN+rVV10", "program": "dft", "energy_above_hull_meV_per_atom": 424, "magnetic_order": "none"}, "notes_on_the_results": {"notes": ["By Löwdin's projections, Cl's p orbital along the axis of Vzz holds 1.01 electrons, and the two across it 1.01 each on average. These counts move charge from anions to cations, so they compare only between sites with like neighbours, and to about 0.03 electron. In our tests an imbalance of under 0.2 electron followed the gradient poorly.", "Where the asymmetry is near 1, Vzz's sign and axis say little.", "The remaining notes are on the crystal's structure and ground state.", "Its volume ends 6% smaller than in the measured structure from which it began. The calculation leaves out thermal and zero-point expansion."]}, "run_times": {"this_property": ["r²SCAN+rVV10 single point with electric field gradients (80 atoms, 60 k-points): 34 s on 16 vCPUs (AMD EPYC).", "r²SCAN+rVV10 single point (80 atoms, 60 k-points): 58 s on 16 vCPUs (AMD EPYC).", "Together these used 25 vCPU-minutes."]}}